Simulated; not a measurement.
{"formula": "BaAuIn2Al", "space_group": "I4mm", "property": "relaxed structure and formation energy", "method": {"name": "r²SCAN", "program": "dft", "known_error": "On alloys and other crystals with few anions or none in our tests, it missed measured formation enthalpies by 0.05 eV per atom and volumes by 1.5% on average. Its competing phases and elements may have used any of our builds. Put on one zero, their energies agreed within 0.13 meV per atom in nine of ten, but about one magnetic run in fifty ended in another state."}, "notes": ["A learned potential took the relaxation's first steps, and DFT finished it. No distortion of lower symmetry was looked for, except any that an order of spins or orbitals brings, so the crystal may be unstable against one.", "The values with spin–orbit coupling rest on a further run, with no atom moved. All the others leave it out.", "The hull is built from a list of measured and predicted phases of these elements, in the same method. Most of those were relaxed by a learned potential and then loosely by DFT, which in a few left the potential's cell as it was.", "In our tests the cohesive energies of 22 transition metals missed by 0.4 eV per atom on average, and a compound carries its elements' errors in proportion.", "The states at the Fermi level are averaged over about 0.1 eV.", "The formation energy is relative to bcc Ba, fcc Au, tetragonal In and fcc Al.", "Our list of phases has no other structure of this formula, so none was compared."], "structure": {"cell": {"a": 4.713, "c": 11.73}, "sites": [["Ba", "2a", 0, 0, 0], ["Au", "2a", 0, 0, 0.392], ["In", "4b", 0, 0.5, 0.2512], ["Al", "2a", 0, 0, 0.6078]], "relaxed_in": "r²SCAN", "before_relaxation": {"source": "a calculated one from the Open Quantum Materials Database", "space_group": "I4mm", "cell": {"a": 4.722, "c": 11.879}, "sites": [["Ba", "2a", 0, 0, 0], ["Au", "2a", 0, 0, 0.3953], ["In", "4b", 0, 0.5, 0.2519], ["Al", "2a", 0, 0, 0.6094]]}}, "values": {"formation_energy_eV_per_atom": -0.572, "energy_above_hull_meV_per_atom": 45, "cohesive_energy_eV_per_atom": 3.34, "band_gap_eV": 0.0, "states_at_fermi_level_per_eV_per_atom": 0.42, "unenhanced_sommerfeld_coefficient_mJ_per_K2_per_mol_of_atoms": 1.0, "density_g_per_cm3": 7.53, "volume_Å3_per_atom": 26.06, "magnetic_order": "none", "formation_energy_with_spin_orbit_eV_per_atom": -0.582, "band_gap_with_spin_orbit_eV": 0.0, "states_at_fermi_level_with_spin_orbit_per_eV_per_atom": 0.43, "dimensions_of_bonding": 3, "is_polar": true, "nearest_neighbours_Å": {"Au–Al": 2.53, "Au–In": 2.88, "Ba–Al": 3.56}, "neighbours": {"Ba": "4 Al at 3.56 Å, 4 Au at 3.57 Å and 8 In (4 at 3.75 and 4 at 3.77 Å)", "Au": "1 Al at 2.53 Å, 4 In at 2.88 Å and 4 Ba at 3.57 Å", "In": "2 Au at 2.88 Å, 2 Al at 2.89 Å, 4 In at 3.33 Å and 4 Ba (2 at 3.75 and 2 at 3.77 Å) [distorted cuboctahedron]", "Al": "1 Au at 2.53 Å, 4 In at 2.89 Å and 4 Ba at 3.56 Å"}, "lowest_mixture_of_other_formulas": [{"formula": "BaIn2", "space_group": "Imma", "share_of_atoms": 0.323, "formation_energy_eV_per_atom": -0.655, "structure_is_from": "the Materials Project"}, {"formula": "BaAuIn3", "space_group": "I4mm", "share_of_atoms": 0.308, "formation_energy_eV_per_atom": -0.616, "structure_is_by_analogy": true}, {"formula": "AuAl2", "space_group": "Fm-3m", "share_of_atoms": 0.185, "formation_energy_eV_per_atom": -0.483, "structure_is_from": "the Materials Project"}, {"formula": "Ba2Au5Al5", "space_group": "Amm2", "share_of_atoms": 0.185, "formation_energy_eV_per_atom": -0.685, "structure_is_by_analogy": true}], "energy_above_that_mixture_meV_per_atom": 45}, "notes_on_the_results": {"notes": ["No moments survive from a start with parallel spins."]}, "run_times": {"relaxation_and_ground_state": ["The learned potential PET-MAD, first guess at the structure, which DFT may not use (5 atoms): 10 s on 4 vCPUs (Intel Xeon).", "r²SCAN single point, 4 runs (5 atoms): from 6 s (243 k-points, spin-polarised, light settings) to 18 s (864 k-points) on 4 vCPUs (AMD EPYC), summing to 41 s.", "r²SCAN relaxation (5 atoms, 288 k-points, 4 steps): 10 s on 4 vCPUs (AMD EPYC).", "r²SCAN relaxation (5 atoms, 864 k-points, 6 steps): 12 s on 16 vCPUs (AMD EPYC).", "r²SCAN single point with band energies (5 atoms, 400 k-points, bands at 153 k-points): 30 s on 4 vCPUs (Intel Xeon).", "r²SCAN single point with density of states (5 atoms, 147 k-points, 1,176-point k-mesh for the density of states): 22 s on 4 vCPUs (Intel Xeon).", "r²SCAN+SOC single point with density of states (5 atoms, 147 k-points, 1,176-point k-mesh for the density of states): 19 s on 16 vCPUs (AMD EPYC).", "Together these used 16 vCPU-minutes."]}}